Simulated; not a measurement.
{"formula": "NiTa2O6", "space_group": "P4_2/mnm", "property": "sound speeds, the Debye temperature, and rough estimates of the thermal conductivity", "method": {"name": "Christoffel's equation for sound, starting from the crystal as relaxed in revTPSS", "program": "VASP 6.6.1", "run_in": "revTPSS", "by_quantity": ["Debye temperature, longitudinal speed of sound, transverse speed of sound: revTPSS, from the elastic constants"], "in_general": "The elastic constants, from strained cells in the ground state's own method, give the speeds and the Debye temperature. Cahill's model gives the conductivity of a glass, and Slack's formula a rough one for the crystal, with no scattering calculated and the anharmonicity guessed from Poisson's ratio. In our test on 51 measured crystals, with r²SCAN's elastic constants, Slack's was typically off by a factor of 2.6, either way. The ground state's own program gives the stresses. Our own scripts fit the elastic constants to them, and apply the published formulas."}, "caution": "Some of these results are doubtful; see the notes after them.", "structure": {"cell": {"a": 4.75, "c": 9.061}, "sites": [["Ni", "2a", 0, 0, 0], ["Ta", "4e", 0, 0, 0.3309], ["O", "4f", 0.3083, 0.3083, 0], ["O", "8j", 0.2971, 0.2971, 0.3272]], "relaxed_in": "revTPSS", "starting_structure": "a measured one from the Crystallography Open Database"}, "values": {"longitudinal_sound_speed_of_a_polycrystal_in_km/s": 6.13, "shear_sound_speed_of_a_polycrystal_in_km/s": 3.22, "Debye_mean_of_the_sound_speeds_in_km/s": 3.52, "highest_sound_speed_in_any_direction_in_km/s": 6.86, "lowest_sound_speed_in_any_direction_in_km/s": 2.2, "acoustic_impedance_of_a_polycrystal_in_MRayl": 51.5, "Debye_temperature_from_the_elastic_constants_in_K": 466, "least_lattice_thermal_conductivity_at_300_K_by_Cahill's_model_in_W/(m_K)": 1.16, "lattice_thermal_conductivity_at_300_K_by_Slack's_formula_in_W/(m_K)": 5.8}, "notes_on_the_results": {"notes": ["Sound, from the elastic constants by VASP's revTPSS: in a polycrystal 6.13 km/s lengthwise and 3.22 in shear, from a bulk modulus of 200 GPa, a shear modulus of 86.9 GPa and a density of 8.39 g/cm³. Its acoustic impedance is 51.5 MRayl.", "The three waves' speeds in km/s are 5.46, 4.70 and 3.17 along a; 6.62, 3.17 and 3.17 along c. Over all directions they range from 2.20 to 6.86.", "Debye temperature: 466 K, from a mean speed of 3.52 km/s, which is over the single crystal's directions and weights the slowest waves most.", "Cahill's model gives 1.16 W/(m K) at 300 K for the conductivity that its lattice would have as a glass, which is roughly the least that it could have.", "Slack's formula gives 5.8 W/(m K) at 300 K, for 18 atoms in the primitive cell and a Grüneisen parameter of 1.84, which is only guessed from Poisson's ratio, 0.31. No scattering of phonons was calculated.", "The constants are rough, as the moments change abruptly under strain."], "on_the_method": {"caveats": ["The constants are rough, as the moments change abruptly under strain."]}}, "run_times": {"this_calculation": ["The learned potential PET-OMat, finite-difference Hessian to precondition DFT's relaxation, 7 runs (36 atoms): 14 to 18 s each on 4 vCPUs (AMD EPYC), summing to 1.9 min.", "VASP, revTPSS relaxation in a fixed cell for the elastic constants, 7 runs (36 atoms, 54 k-points, spin-polarised): from 49 min (8 steps) to 4.0 h (5 steps) on 32 vCPUs, summing to 14 h.", "Together these used 448 vCPU-hours."]}}